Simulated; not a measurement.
{"property": "core-level binding energies and their shifts (XPS)", "surface": "bare Cu(100)", "species": "SiCl4 (silicon tetrachloride), after a reaction on the surface. It is split into Cl3Si (bonded to the surface's Cu) and Cl (bonded to the surface's Cu). Within the adsorbate 1 Si–Cl bond opened.", "structure_from": "r²SCAN+rVV10 in our DFT code relaxed it, after a search with a learned potential. That search was for the whole adsorbate and met this product on the way, so other products may lie lower, and the barrier to it wasn't calculated. In that functional it lies at -1.98 eV from the clean slab and the free adsorbate.", "series": ["Core levels of the products of the adsorption of the chlorosilanes on bare Cu(100), changing the number of Cl", "Core levels of the products of the adsorption of the methylchlorosilanes on bare Cu(100), changing the number of Cl", "Core levels of the products of the adsorption of the compounds SiX4 on bare Cu(100), changing the ligands", "Core levels of the products of the adsorption of the compounds MCl4 on bare Cu(100), changing the central atom M", "Core levels of the products of the adsorption of SiCl4 on bare Cu, changing the face"], "slab": "The slab was cut from the bulk crystal, with 4 atomic layers. The lowest 2 are held at the bulk's places. Here its cell has 64 Cu, Si and 4 Cl in all, on 1.01 nm², which makes 0.99 of the added species per nm².", "definition": "A binding energy is the energy that takes one electron out of that atom's core shell, with the other electrons relaxed and the nuclei held, as in the main line of an X-ray photoelectron spectrum (XPS). It counts from the Fermi level. For a shift from a gas, the clean face's work function is added. A shift is this line less the other, so that a positive one is a higher binding energy. Its initial-state part is the change in the depth of the shell's Kohn–Sham level without a hole, and its final-state part is the rest, which is negative where the hole is better screened. Satellites, multiplets and vibrations are left out.", "method": "Plane-wave PAW DFT in VASP 6.6.1, in r²SCAN, RPBE and PBEsol, all on that one structure, with a cutoff of 450 eV, real-space projectors, Gaussian smearing of 0.15 eV, a shifted 4×4 mesh, and the Coulomb kernel cut off across the vacuum. The PAW files are Cu, Si_GW and Cl_GW. Each energy is the difference of two self-consistent total energies, with and without the hole (ΔSCF). The hole is spherical and has no spin, and the rest of the core is frozen. The runs have no spin. The electron goes to the Fermi level. Our own classical correction, for a charge and its mirror image with the calculated dipole, takes out the repulsion of the hole's periodic images. Charges are Bader's, from critic2, and count the hole's own. They're only a rough guide to a shift, since a hole makes its atom's basin swell, and the border between two atoms of one element moves easily. So a species' gain of Bader electrons overstates what the hole draws from the slab, most of all where its atom is bonded to the surface. A bond here is a distance within about 0.4 Å of the sum of two covalent radii.", "scale": "The calculation gives only differences, so each functional is made to match one measured line of each element, which no shift depends on: Si 2p3/2 at 107.1 eV in SiH4 gas (our estimate from the 107.3 eV that Ozaki et al., 2016 give for Si 2p, which we take for the doublet's centre); Cl 2p3/2 at 207.39 eV in HCl gas (as given by Beach, 1985); Cu 2p3/2 at 932.7 eV from the Fermi level in copper (as given by the X-Ray Data Booklet).", "known_errors": "Our lab check was on faces of metals, clean and with atoms or small molecules. r²SCAN missed 19 measured shifts of the substrate's own top atoms by 0.07 eV on average, or 20% of their mean size (RPBE by 0.06 eV and PBEsol by 0.06 eV), and by 0.1 at most, and had the right sign in 15 of the 15 of 0.2 eV or more. It missed 34 binding energies by 0.20 eV on average, or 0.05% (RPBE by 0.26 eV and PBEsol by 0.27 eV), and by 0.7 at most. In a change of those from one species or surface to another it missed by 0.29 eV, or 23% of the changes' mean size. That met our own marks. It had no case like this one, with such a species on this sort of substrate, so these values' errors may be larger. On the molecules by which we chose the PAW files, r²SCAN's shifts differed on average from those of all-electron PySCF, whose whole core relaxes, by 0.18 eV for Si (7%; 6 molecules; 0.11 eV in the final-state part alone), 0.09 eV for Cl (3%; 7 molecules; 0.03 eV in the final-state part alone) and 0.09 eV for Cu (16%; 3 molecules; 0.10 eV in the final-state part alone). In tests on Al, Cu or Ru, a line moved by 0.02 eV on average and 0.07 at most with the holes twice as far apart, at the same coverage (6 holes, in PBEsol); by 0.01 eV on average and 0.02 at most with a finer k-mesh (6 holes, in PBEsol); by 0.04 eV on average and 0.14 at most with a cutoff of 600 eV and exact projectors (6 holes, in r²SCAN). At the top of a tall species the holes' distance moved one by 0.11 eV. No thicker slab of a metal was tested. No shift of a surface species from a free molecule was checked against measurements, and such a one also has the error of the face's vacuum level. The lines are for this coverage, and include the field of the species in the other cells. In three PBEsol tests outside metals, a quarter of the coverage moved a line by 0.14 to 0.37 eV, or 14 to 27% of the species' change to the vacuum level. A line also depends on its structure: bonds 0.02 Å shorter moved one molecule's Hf 4f by 0.22 eV.", "substrate": {"about": "Its own lines are of a hole in a supercell of 64 atoms of the bulk crystal, at the slab's calculated lattice. The scales' crystals have lattices of their own, so even a pure metal's line can differ a little from the one that sets its scale.", "binding_energy_eV": {"Cu 2p3/2": {"r²SCAN": 932.8, "RPBE": 932.81, "PBEsol": 932.81}}, "clean_face's_work_function_eV": {"r²SCAN": 4.59, "RPBE": 4.37, "PBEsol": 4.68}, "work_function_with_the_species_in_r²SCAN_eV": 4.92}, "lines": [{"line": "Si 2p3/2", "atom": "Si1", "which_is": "Si in Cl3Si, bonded to 3 Cl, and to Cu of the surface", "atoms_like_it_with_itself": 1, "bond_lengths_ang": {"Cl": [2.06, 2.14, 2.15], "surface Cu": [2.21]}, "height_over_the_clean_face's_outermost_heavy_atom_ang": 2.1, "binding_energy_eV": {"r²SCAN": 101.58, "RPBE": 101.49, "PBEsol": 101.51}, "shifts": [{"from": "free SiCl4's Si bonded to 4 Cl", "eV": {"r²SCAN": -4.03, "RPBE": -4.05, "PBEsol": -3.8}, "initial-state_part_in_r²SCAN_eV": -1.2, "final-state_part_in_r²SCAN_eV": -2.83}], "in_r²SCAN": {"bader_charge_without_and_with_the_hole_e": [1.93, 1.26], "species'_gain_of_bader_electrons_with_the_hole": 0.95, "correction_for_the_hole's_images_already_included_eV": -0.01}}, {"line": "Cl 2p3/2", "atom": "Cl2", "which_is": "Cl, bonded to 4 Cu of the surface", "atoms_like_it_with_itself": 1, "bond_lengths_ang": {"surface Cu": [2.43, 2.45, 2.46, 2.47]}, "height_over_the_clean_face's_outermost_heavy_atom_ang": 1.7, "binding_energy_eV": {"r²SCAN": 198.69, "RPBE": 198.72, "PBEsol": 198.74}, "shifts": [{"from": "free SiCl4's Cl bonded to Si", "eV": {"r²SCAN": -3.44, "RPBE": -3.51, "PBEsol": -3.28}, "initial-state_part_in_r²SCAN_eV": -0.13, "final-state_part_in_r²SCAN_eV": -3.31}], "in_r²SCAN": {"bader_charge_without_and_with_the_hole_e": [-0.56, -0.04], "species'_gain_of_bader_electrons_with_the_hole": 0.55, "correction_for_the_hole's_images_already_included_eV": -0.01}}, {"line": "Cl 2p3/2", "atom": "Cl3", "which_is": "Cl in Cl3Si, bonded to Si, and to Cu of the surface", "atoms_like_it_with_itself": 2, "bond_lengths_ang": {"Si": [2.14], "surface Cu": [2.53]}, "height_over_the_clean_face's_outermost_heavy_atom_ang": 2.6, "binding_energy_eV": {"r²SCAN": 199.25, "RPBE": 199.22, "PBEsol": 199.19}, "shifts": [{"from": "free SiCl4's Cl bonded to Si", "eV": {"r²SCAN": -2.88, "RPBE": -3.01, "PBEsol": -2.83}, "initial-state_part_in_r²SCAN_eV": -0.13, "final-state_part_in_r²SCAN_eV": -2.75}], "in_r²SCAN": {"bader_charge_without_and_with_the_hole_e": [-0.72, -0.08], "species'_gain_of_bader_electrons_with_the_hole": 0.6, "correction_for_the_hole's_images_already_included_eV": -0.04}}, {"line": "Cl 2p3/2", "atom": "Cl4", "which_is": "Cl in Cl3Si, bonded to Si", "atoms_like_it_with_itself": 1, "bond_lengths_ang": {"Si": [2.06]}, "height_over_the_clean_face's_outermost_heavy_atom_ang": 3.7, "binding_energy_eV": {"r²SCAN": 199.28, "RPBE": 199.25, "PBEsol": 199.19}, "shifts": [{"from": "free SiCl4's Cl bonded to Si", "eV": {"r²SCAN": -2.85, "RPBE": -2.98, "PBEsol": -2.82}, "initial-state_part_in_r²SCAN_eV": -0.58, "final-state_part_in_r²SCAN_eV": -2.27}], "in_r²SCAN": {"bader_charge_without_and_with_the_hole_e": [-0.74, -0.06], "species'_gain_of_bader_electrons_with_the_hole": 0.65, "correction_for_the_hole's_images_already_included_eV": -0.1}}, {"line": "Cu 2p3/2", "atom": "Cu5", "which_is": "surface Cu bonded to 8 Cu, and to Cl of the species", "atoms_like_it_with_itself": 6, "bond_lengths_ang": {"Cu": "2.52 to 2.56", "species Cl": [2.53]}, "height_over_the_clean_face's_outermost_heavy_atom_ang": 0.1, "binding_energy_eV": {"r²SCAN": 932.49, "RPBE": 932.49, "PBEsol": 932.49}, "shifts": [{"from": "the substrate's own line", "eV": {"r²SCAN": -0.31, "RPBE": -0.32, "PBEsol": -0.32}, "initial-state_part_in_r²SCAN_eV": -0.57, "final-state_part_in_r²SCAN_eV": 0.26}], "in_r²SCAN": {"bader_charge_without_and_with_the_hole_e": [0.13, 0.62], "range_of_the_like_atoms'_initial-state_shifts_from_this_one_eV": [-0.04, 0.02], "correction_for_the_hole's_images_already_included_eV": 0.0}}, {"line": "Cu 2p3/2", "atom": "Cu6", "which_is": "surface Cu bonded to 8 Cu, and to Si of the species", "atoms_like_it_with_itself": 1, "bond_lengths_ang": {"Cu": "2.45 to 2.58", "species Si": [2.21]}, "height_over_the_clean_face's_outermost_heavy_atom_ang": 0.0, "binding_energy_eV": {"r²SCAN": 933.15, "RPBE": 933.15, "PBEsol": 933.14}, "shifts": [{"from": "the substrate's own line", "eV": {"r²SCAN": 0.34, "RPBE": 0.34, "PBEsol": 0.33}, "initial-state_part_in_r²SCAN_eV": 0.46, "final-state_part_in_r²SCAN_eV": -0.12}], "in_r²SCAN": {"bader_charge_without_and_with_the_hole_e": [-0.17, 0.36], "correction_for_the_hole's_images_already_included_eV": 0.0}}], "agreement_of_the_functionals": {"shifts_whose_sign_they_agree_on": 6, "shifts_whose_sign_they_disagree_on": 0, "their_mean_span": "0.14 eV, or 6% of the shifts' mean size"}, "clean_face's_top_atoms'_binding_energies_in_r²SCAN_eV": ["Cu bonded to 8 Cu, 0.0 Å deep: 932.43", "Cu bonded to 12 Cu, 1.7 Å deep: 932.76"], "structure": {"about": "In Å, with z along the outward normal. The atoms with lines are numbered, and the rest of the species and the slab's nearest atoms follow.", "cell_ang": [[10.07, 0.0, 0.0], [0.0, 10.07, 0.0], [0.0, 0.0, 19.0]], "atoms": ["Si1 0.00 0.00 0.00", "Cl2 -0.84 5.88 -0.43", "Cl3 -2.04 -0.41 0.50", "Cl4 1.05 -0.89 1.54", "Cu5 0.42 2.13 -2.04", "Cu6 0.47 -0.40 -2.12", "Cl 0.10 2.09 0.47", "Cu 0.45 4.65 -2.08", "Cu 1.66 -1.65 -3.86", "Cu -2.14 4.63 -2.08", "Cu 0.45 7.20 -2.07", "Cu -2.14 7.17 -2.08", "Cu 1.67 0.89 -3.87", "Cu 2.95 -0.38 -2.12", "Cu -0.85 -1.64 -3.85", "Cu -0.84 0.88 -3.85", "Cu 1.65 3.40 -3.83", "Cu -0.83 3.40 -3.84", "Cu -2.11 -0.36 -2.03", "Cu 2.95 2.14 -2.13", "Cu -2.14 2.15 -2.15", "Cu -0.84 -4.15 -3.88", "Cu 2.95 -2.89 -2.14", "Cu 0.42 -0.38 -5.65", "Cu 2.95 4.66 -2.14"]}, "run_times": ["the ground state of a slab in VASP, in PBEsol and then RPBE and then r²SCAN (69 atoms): 1,375 s on 16 vCPUs (Intel Xeon).", "a core hole of a slab in VASP, in PBEsol and then RPBE and then r²SCAN, 6 runs (69 atoms): 1,408 to 2,257 s each on 16 vCPUs (AMD EPYC, Intel Xeon)."]}